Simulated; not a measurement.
{"reaction": "Ru(nacnac)2 → Ru(nacnac) + nacnac", "what": "Loss of nacnac from bis(N,N'-dimethyl-2,4-pentanediiminato)ruthenium as a radical, in the gas", "ligands": {"nacnac": "N,N'-dimethyl-2,4-pentanediiminato"}, "about": "Each species is calculated as one uncharged molecule in vacuum, in its lowest form found, whatever its form in a real solid, liquid or vapour. Molecules are chosen to fill series, and some have never been made.", "series": ["Loss of nacnac from M(nacnac)2 as a radical, in the gas", "Loss of X from RuX2 as a radical, in the gas"], "method": {"program": "The DFT code, in Gaussian basis sets, with all electrons and scalar relativity (X2C).", "structures": "Shapes, conformers and spins were searched with the learned potential OrbMol-v2. The lowest few of each spin were then relaxed in PBE0-D3(BJ), which also gave the harmonic vibrations. That used x2c-TZVPPall on C and H, and the energies' basis on other atoms.", "energies": "Single points on those structures, each with a search for lower electronic states, in x2c-TZVPPall (quadruple zeta from K on) with added diffuse functions, and with no counterpoise correction. Open shells are unrestricted, and so is a singlet where that lowers it. Each species has the spin that is lowest in ωB97M-V, which is the main method. ωB97M(2) is a double hybrid. Its second-order term can fail badly for a partly filled d shell, above all in the first row.", "thermal_terms": "An ideal gas at 1 bar, of rigid rotors with PBE0-D3(BJ)'s unscaled harmonic vibrations. The entropy of modes under about 100 cm⁻¹ is damped by Grimme's formula. Only one conformer counts, so entropies and free energies of floppy molecules are rough. All the methods share these terms, and the spin–orbit shift.", "charges_and_bond_orders": "Intrinsic charges and spin populations come from the DFT code's own form of intrinsic atomic orbitals, and bond orders are Wiberg–Mayer indices in similar orbitals.", "spin_orbit_coupling": "Its shift is that of self-consistent two-component PBE0, in a triple-zeta basis with spin–orbit core potentials on heavy atoms. A light degenerate radical has its first-order lowering instead, and a free F, Cl or Br atom has its hydride's shift plus that lowering (an atom's from the DFT code's built-in PBE atom)."}, "check_against_measurements": "This reaction counts as unchecked, as the check had too few cases like it. On 30 measured transition metals' bond enthalpies (nearly all to F, Cl or methyl, and none of them to Zr or Hf), ωB97M-V is off by a mean of 18 kJ/mol (4.8%), and passes the marks that were set beforehand.", "check_of_the_search": "Of 139 random reactions that were searched again, with 2.5 times the effort and other random starts, 0 of 263 species and 2 of 32 saddles came out over 4 kJ/mol lower. The largest fall in a barrier was 41 kJ/mol (13%). The reaction enthalpies moved by a mean of 0.1 kJ/mol (0.04%). That leaves out 1 whose repeat hadn't ended.", "doubts": ["Some of these results are doubtful; see the notes after them."], "products_less_reactants": {"enthalpy_at_298_K_kJ_per_mol": {"ωB97M-V": 406.7, "PBE0-D3(BJ)": 416.7, "r²SCAN-D4": 421.9, "ωB97M(2)": 455.9}, "agreement": "The 4 values agree on its sign. They span 49 kJ/mol, or 12% of ωB97M-V's.", "its_parts_kJ_per_mol": {"ωB97M-V electronic energy": 422.7, "spin–orbit shift": -1.7, "PBE0-D3(BJ) zero-point energy": -17.7, "heating to 298 K": 3.4}, "PBE0-D3(BJ)_entropy_at_298_K_J_per_mol_K": 243, "ωB97M-V_Gibbs_energy_at_1_bar_kJ_per_mol": {"298 K": 334, "500 K": 284, "700 K": 234}, "D3(BJ)_dispersion's_part_of_PBE0's_value_kJ_per_mol": 36.5}, "the_broken_bond_in_PBE0-D3(BJ)": {"ligand": "nacnac", "binds": "by 2 of its 2 possible donor atoms", "distances_Å": {"Ru–N": [1.967, 1.982]}, "sum_of_those_bonds'_orders": 1.3, "ligand's_intrinsic_charge_e": -0.33, "ligand's_Bader_charge_e": -0.51, "electronic_energy_to_part_the_unrelaxed_fragments_kJ_per_mol": 501, "their_relaxation_afterwards_kJ_per_mol": {"the rest": -21, "the ligand": -47}}, "ceilings_on_the_rate": {"method": "A rough ceiling, as no path was searched: the equilibrium constant, times the rate at which the two products would rejoin if every collision of hard spheres 5 Å across did so, and at most kT/h. A barrier to rejoining, a change of spin or the need to line up makes the real rate lower, perhaps by powers of ten. It's the forward rate alone, in the high-pressure limit, so a small molecule at a reactor's pressure can be far slower, and a surface far faster. The rates aren't checked against measurements, and an error of 10 kJ/mol changes one 8-fold at 300 °C. The methods share their entropies, whose error can be tenfold too, and isn't in the spread.", "200 °C": {"log10_of_the_rate_per_s": {"ωB97M-V": -22.4, "PBE0-D3(BJ)": -23.5, "r²SCAN-D4": -24.1, "ωB97M(2)": -27.9}, "spread_across_methods_in_powers_of_ten": 5.4, "in_ωB97M-V": {"set_by": "the products' parting", "ΔH_kJ_per_mol": 406, "log10_of_the_prefactor_of_exp(−ΔH/RT)_per_s": 22.4}}, "300 °C": {"log10_of_the_rate_per_s": {"ωB97M-V": -14.6, "PBE0-D3(BJ)": -15.5, "r²SCAN-D4": -16.0, "ωB97M(2)": -19.1}, "spread_across_methods_in_powers_of_ten": 4.5, "in_ωB97M-V": {"set_by": "the products' parting", "ΔH_kJ_per_mol": 405, "log10_of_the_prefactor_of_exp(−ΔH/RT)_per_s": 22.3}}, "400 °C": {"log10_of_the_rate_per_s": {"ωB97M-V": -9.1, "PBE0-D3(BJ)": -9.9, "r²SCAN-D4": -10.3, "ωB97M(2)": -12.9}, "spread_across_methods_in_powers_of_ten": 3.8, "in_ωB97M-V": {"set_by": "the products' parting", "ΔH_kJ_per_mol": 404, "log10_of_the_prefactor_of_exp(−ΔH/RT)_per_s": 22.2}}}, "species": [{"species": "Ru(nacnac)2", "name": "bis(N,N'-dimethyl-2,4-pentanediiminato)ruthenium", "formula": "C14H26N4Ru", "spin": "singlet", "spins_tried": ["singlet", "triplet", "quintet"], "electronic_energies_of_other_low_spins_over_this_one_kJ_per_mol": {"triplet": {"ωB97M-V": 11.2, "PBE0-D3(BJ)": 24.0, "r²SCAN-D4": 36.2, "ωB97M(2)": 48.2}}, "starts_relaxed": {"by the learned potential": 74, "by DFT, until clearly higher": 5}, "in_PBE0-D3(BJ)": {"bonds_to_the_centre": [{"ligand": "nacnac", "count": 2, "binds": "by 2 of its 2 possible donor atoms", "distances_Å": {"Ru–N": [1.967, 1.982]}, "sum_of_those_bonds'_orders": 1.3, "ligand's_intrinsic_charge_e": -0.33}], "angles_degrees": {"N–Ru–N": [90, 106, 132, 140]}, "centre's_charge_e": {"intrinsic": 0.67, "Bader": 1.02}, "dipole_moment_D": 0.1, "highest_filled_level_eV": -4.27, "orbital_gap_eV": 3.63, "zero_point_energy_kJ_per_mol": 1021.8, "entropy_at_298_K_J_per_mol_K": 639, "strongest_harmonic_infrared_bands_[cm⁻¹,km/mol]": [[1458, 116], [1509, 130], [1599, 221], [3016, 262], [3046, 141]], "atoms_Å": "Ru 0.000 0.000 0.000; C -3.195 -2.685 1.233; C -1.815 -2.182 0.918; N -1.626 -0.885 0.664; C -2.796 -0.024 0.698; C -0.780 -3.111 0.923; C 0.553 -2.887 0.586; C 1.516 -4.025 0.761; N 0.981 -1.719 0.111; C 2.381 -1.620 -0.255; H -3.615 -2.193 2.115; H -3.885 -2.497 0.406; H -3.175 -3.756 1.420; H -2.480 0.992 0.475; H -3.274 -0.032 1.683; H -3.545 -0.317 -0.044; H -1.038 -4.117 1.224; H 1.997 -4.300 -0.181; H 2.315 -3.764 1.461; H 1.003 -4.903 1.149; H 2.574 -0.607 -0.605; H 2.640 -2.317 -1.059; H 3.048 -1.819 0.590; C 0.702 2.459 -3.522; C 0.550 2.068 -2.079; N 0.440 0.777 -1.752; C 0.463 -0.187 -2.838; C 0.548 3.090 -1.137; C 0.345 2.967 0.236; C 0.487 4.206 1.073; N 0.021 1.810 0.808; C -0.217 1.816 2.240; H 1.590 2.010 -3.973; H -0.156 2.132 -4.115; H 0.784 3.540 -3.615; H 1.400 -0.138 -3.402; H 0.366 -1.183 -2.414; H -0.362 -0.036 -3.541; H 0.727 4.089 -1.510; H -0.435 4.442 1.610; H 1.272 4.087 1.826; H 0.745 5.060 0.450; H -0.451 0.800 2.553; H -1.062 2.461 2.506; H 0.656 2.154 2.806"}}, {"species": "Ru(nacnac)", "name": "(N,N'-dimethyl-2,4-pentanediiminato)ruthenium", "formula": "C7H13N2Ru", "spin": "doublet", "⟨S²⟩_in_ωB97M-V": 0.759, "spins_tried": ["doublet", "quartet", "sextet"], "starts_relaxed": {"by the learned potential": 38, "by DFT, until clearly higher": 3}, "in_PBE0-D3(BJ)": {"bonds_to_the_centre": [{"ligand": "nacnac", "count": 1, "binds": "by 2 of its 2 possible donor atoms", "distances_Å": {"Ru–N": [1.893, 1.893]}, "sum_of_those_bonds'_orders": 1.7, "ligand's_intrinsic_charge_e": -0.21}], "angles_degrees": {"N–Ru–N": [97]}, "centre's_charge_e": {"intrinsic": 0.21, "Bader": 0.46}, "centre's_intrinsic_spin_population": 0.97, "dipole_moment_D": 0.35, "highest_filled_level_eV": -4.25, "orbital_gap_eV": 3.17, "zero_point_energy_kJ_per_mol": 507.6, "entropy_at_298_K_J_per_mol_K": 446, "strongest_harmonic_infrared_bands_[cm⁻¹,km/mol]": [[1395, 62], [1420, 142], [1508, 68], [3005, 82], [3068, 112]], "atoms_Å": "Ru 0.000 0.000 0.000; C 2.461 -3.433 -0.480; C 1.925 -2.038 -0.622; N 0.825 -1.703 0.050; C 0.152 -2.655 0.900; C 2.600 -1.142 -1.453; C 2.284 0.190 -1.730; C 3.168 0.961 -2.666; N 1.228 0.801 -1.197; C 0.930 2.179 -1.506; H 3.358 -3.558 -1.082; H 2.716 -3.662 0.558; H 1.730 -4.178 -0.805; H -0.213 -3.525 0.344; H -0.722 -2.169 1.349; H 0.786 -3.001 1.721; H 3.480 -1.530 -1.948; H 3.985 0.335 -3.018; H 2.615 1.317 -3.539; H 3.601 1.839 -2.179; H 0.731 2.333 -2.571; H 0.025 2.474 -0.962; H 1.730 2.857 -1.193"}}, {"species": "nacnac", "name": "the neutral radical of the N,N'-dimethyl-2,4-pentanediiminato ligand", "formula": "C7H13N2", "smiles": "C[N]C(C)=CC(C)=NC", "spin": "doublet", "⟨S²⟩_in_ωB97M-V": 0.799}], "notes_on_the_results": {"doubts": ["In ωB97M-V the triplet of Ru(nacnac)2 is only 11 kJ/mol higher, which is too little to be sure of its spin."]}, "run_times": ["search over shapes, conformers and spins, with the learned potential OrbMol-v2, 3 runs (22 to 45 atoms): 69 to 553 s each on 4 vCPUs (AMD EPYC).", "PBE0-D3(BJ) relaxations and vibrations, in the DFT code (45 atoms): 2,603 s on 32 vCPUs (AMD EPYC).", "single points in four functionals, with PBE0's charges and bond orders, in the DFT code, 2 runs (45 atoms): 601 to 1,274 s each on 32 vCPUs (AMD EPYC).", "PBE0-D3(BJ) relaxations and vibrations, in the DFT code, 2 runs (22 to 23 atoms): 94 to 938 s each on 8 vCPUs (AMD EPYC).", "single points in four functionals, with PBE0's charges and bond orders, in the DFT code, 2 runs (22 to 23 atoms): 58 to 748 s each on 8 vCPUs (AMD EPYC).", "PBE0 single points without and with spin–orbit coupling, in the DFT code (45 atoms): 204 s on 16 vCPUs (AMD EPYC).", "PBE0 single points without and with spin–orbit coupling, in the DFT code, 2 runs (22 to 23 atoms): 46 to 307 s each on 8 vCPUs (AMD EPYC).", "PBE0-D3(BJ) single points of the two unrelaxed fragments, in the DFT code (23 atoms): 35 s on 16 vCPUs (AMD EPYC)."]}